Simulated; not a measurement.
{"material": "Re(0001) on TiSi₂(001) (C49 structure)", "family": "metal films on ceramics with which they would react", "design": {"metal": "Re(0001)", "substrate": "C49-TiSi2(001)"}, "interface": "Re(0001) on TiSi₂(001) (C49 structure)", "metal_structure": "hcp", "model": "A clean film on a clean face, at 0 K. It is strained to a common cell with at least six of its atoms to a layer, and never to a smaller one or a multiple of that, even where the two lattices match, so it usually meets the face at many different sites. The work of adhesion is the work to part them, or twice the metal's surface energy if that is less. The contact angle follows from it by the Young–Dupré equation.", "method": "r²SCAN+rVV10 with PAW at 450 eV, in the DFT code. The learned potential PET-MAD searched for the face's reconstruction and the film's placing, and DFT relaxed the lowest that it found, with the ceramic's lower half held and the film's outer layers rigid. There is no dipole correction. Each material's crystal and surface energy, and an insulator's band edges, were calculated once beforehand, and aren't among this design's timed runs.", "check_against_measurements": {"summary": "This method failed its check. On 45 pairs that would react, changes in the work of adhesion were 1.3 J/m² from those of liquid drops, mostly read at second hand, where 0.45 was allowed and predicting none gives 0.94. Under half of the large changes had the right sign. The drops' works were divided by 0.78, for temperature. A real drop lies on the products of its reaction, while this film lies on the unreacted crystal. The angle was not scored, and the height and any barrier are unchecked.", "properties": {}}, "work_of_adhesion_J_per_m2": 4.0, "work_to_part_J_per_m2": 4.0, "work_to_part_before_sides_relax_J_per_m2": 4.69, "work_to_part_by_PET_MAD_J_per_m2": 3.92, "given_back_as_sides_relax_J_per_m2": {"film": 0.37, "ceramic": 0.31}, "contact_angle_degrees": 76, "metal_surface_energy_J_per_m2": 3.21, "ceramic_surface_energy_mean_of_both_faces_J_per_m2": 1.88, "first_layer_above_highest_ceramic_atom_angstrom": 1.88, "first_layer_to_nearest_ceramic_atom": {"Re–Ti": {"least_angstrom": 2.54, "mean_angstrom": 3.15, "film_atoms": 15, "film_atoms_near_the_least": 5, "near_means_within_angstrom": 0.35}, "Re–Si": {"least_angstrom": 2.39, "mean_angstrom": 2.56, "film_atoms": 15, "film_atoms_near_the_least": 13, "near_means_within_angstrom": 0.35}}, "in_the_top_angstrom_of_a_cell_of_the_bare_face": "2 Si and 1 Ti", "area_angstrom2": 94.9, "film_principal_strains": [0.0226, -0.0575], "angle_as_laid_between_film_shortest_in_plane_bond_and_face_shortest_repeat_degrees": 19.2, "k_mesh": [4, 2, 1], "crystals": ["TiSi₂ is indexed in Cmcm, with a = 3.521 Å, b = 13.469 Å, c = 3.562 Å, as DFT relaxed it. It started from the Materials Project's entry mp-1077503, which PET-MAD relaxed first."], "structure_relaxed_by_PET_MAD": {"cell_angstrom": [[1.781, 6.814, 0.0], [-13.922, 0.0, 0.0], [0.0, 0.0, 28.959]], "elements": ["Ti", "Ti", "Ti", "Ti", "Si", "Si", "Si", "Si", "Si", "Si", "Si", "Si", "Ti", "Ti", "Ti", "Ti", "Si", "Si", "Si", "Si", "Si", "Si", "Si", "Si", "Ti", "Ti", "Ti", "Ti", "Si", "Si", "Si", "Si", "Si", "Si", "Si", "Si", "Ti", "Ti", "Ti", "Ti", "Si", "Si", "Si", "Si", "Si", "Si", "Si", "Si", "Ti", "Ti", "Ti", "Ti", "Si", "Si", "Si", "Si", "Si", "Si", "Si", "Si", "Ti", "Ti", "Ti", "Ti", "Si", "Si", "Si", "Si", "Si", "Si", "Si", "Si", "Re", "Re", "Re", "Re", "Re", "Re", "Re", "Re", "Re", "Re", "Re", "Re", "Re", "Re", "Re", "Re", "Re", "Re", "Re", "Re", "Re", "Re", "Re", "Re", "Re", "Re", "Re", "Re", "Re", "Re", "Re", "Re", "Re", "Re", "Re", "Re", "Re", "Re", "Re", "Re", "Re", "Re", "Re", "Re", "Re", "Re", "Re", "Re", "Re", "Re", "Re", "Re", "Re", "Re", "Re", "Re", "Re", "Re", "Re", "Re"], "positions_angstrom": [[-1.319, 0.344, 5.693], [-8.28, 0.344, 5.693], [-0.429, 3.751, 5.693], [-7.39, 3.751, 5.693], [-5.915, 1.546, 5.5], [-12.876, 1.546, 5.5], [-5.024, 4.953, 5.5], [-11.985, 4.953, 5.5], [-2.813, 2.554, 5.622], [-9.774, 2.554, 5.622], [-1.922, 5.961, 5.622], [-8.883, 5.961, 5.622], [-4.764, 3.065, 7.372], [-11.725, 3.065, 7.372], [-3.873, 6.472, 7.372], [-10.834, 6.472, 7.372], [-0.303, 1.899, 7.392], [-7.264, 1.899, 7.392], [0.588, 5.306, 7.392], [-6.373, 5.306, 7.392], [-3.267, 0.853, 7.321], [-10.228, 0.853, 7.321], [-2.376, 4.26, 7.321], [-9.337, 4.26, 7.321], [-1.342, 0.351, 9.174], [-8.303, 0.351, 9.174], [-0.451, 3.758, 9.174], [-7.412, 3.758, 9.174], [-5.752, 1.504, 9.174], [-12.713, 1.504, 9.174], [-4.862, 4.911, 9.174], [-11.822, 4.911, 9.174], [-2.817, 2.556, 9.174], [-9.778, 2.556, 9.174], [-1.926, 5.963, 9.174], [-8.887, 5.963, 9.174], [-4.723, 3.049, 10.944], [-11.689, 3.076, 10.933], [-3.836, 6.441, 10.942], [-10.794, 6.481, 10.924], [-0.371, 1.904, 10.904], [-7.293, 1.868, 10.938], [0.557, 5.336, 10.919], [-6.411, 5.332, 10.948], [-3.236, 0.837, 10.95], [-10.205, 0.858, 10.972], [-2.367, 4.245, 10.933], [-9.33, 4.29, 10.949], [-1.305, 0.352, 12.695], [-8.292, 0.369, 12.744], [-0.43, 3.755, 12.606], [-7.431, 3.707, 12.592], [-5.762, 1.456, 12.732], [-12.79, 1.561, 12.672], [-5.033, 4.906, 12.787], [-11.853, 4.983, 12.705], [-2.793, 2.537, 12.733], [-9.795, 2.622, 12.768], [-1.89, 5.918, 12.723], [-8.884, 5.988, 12.807], [-4.681, 2.998, 14.403], [-11.858, 3.14, 14.385], [-3.747, 6.287, 14.432], [-10.863, 6.656, 14.397], [-0.357, 2.083, 14.644], [-7.024, 1.657, 14.737], [0.493, 5.205, 14.55], [-6.971, 4.476, 14.843], [-3.15, 0.734, 14.47], [-10.21, 1.075, 14.609], [-2.193, 4.149, 14.635], [-9.557, 4.341, 14.637], [0.281, 9.713, 16.769], [0.507, 7.023, 16.159], [2.528, 11.05, 16.827], [-1.958, 8.364, 16.7], [-1.674, 5.653, 16.691], [-4.358, 9.728, 16.753], [-4.182, 7.06, 16.832], [-2.105, 11.103, 16.674], [-6.636, 8.301, 16.746], [-6.305, 5.664, 16.791], [-8.915, 9.624, 16.701], [-8.84, 6.885, 16.795], [-6.747, 11.03, 16.868], [-11.174, 8.35, 16.707], [-10.969, 5.497, 16.665], [-0.57, 11.027, 18.946], [-0.369, 8.265, 18.884], [-0.136, 5.577, 18.942], [-2.78, 9.66, 18.92], [-2.561, 6.921, 18.947], [-5.199, 11.012, 18.989], [-5.022, 8.302, 19.0], [-4.769, 5.551, 18.981], [-7.435, 9.615, 18.988], [-7.224, 6.903, 18.986], [-9.847, 10.955, 18.968], [-9.661, 8.25, 18.95], [-9.453, 5.531, 18.995], [1.837, 9.611, 18.944], [-11.892, 6.887, 18.83], [0.296, 9.653, 21.234], [0.512, 6.928, 21.234], [2.509, 11.016, 21.234], [-1.916, 8.29, 21.234], [-1.7, 5.565, 21.234], [-4.344, 9.653, 21.234], [-4.129, 6.928, 21.234], [-2.132, 11.016, 21.234], [-6.557, 8.29, 21.234], [-6.341, 5.565, 21.234], [-8.985, 9.653, 21.234], [-8.769, 6.928, 21.234], [-6.772, 11.016, 21.234], [-11.197, 8.29, 21.234], [-10.982, 5.565, 21.234], [-0.585, 11.016, 23.459], [-0.369, 8.29, 23.459], [-0.154, 5.565, 23.459], [-2.797, 9.653, 23.459], [-2.582, 6.928, 23.459], [-5.225, 11.016, 23.459], [-5.01, 8.29, 23.459], [-4.794, 5.565, 23.459], [-7.438, 9.653, 23.459], [-7.222, 6.928, 23.459], [-9.866, 11.016, 23.459], [-9.65, 8.29, 23.459], [-9.435, 5.565, 23.459], [1.843, 9.653, 23.459], [-11.863, 6.928, 23.459]]}, "structure_relaxed_by_DFT": {"cell_angstrom": [[1.781, 6.814, 0.0], [-13.922, 0.0, 0.0], [0.0, 0.0, 28.959]], "elements": ["Ti", "Ti", "Ti", "Ti", "Si", "Si", "Si", "Si", "Si", "Si", "Si", "Si", "Ti", "Ti", "Ti", "Ti", "Si", "Si", "Si", "Si", "Si", "Si", "Si", "Si", "Ti", "Ti", "Ti", "Ti", "Si", "Si", "Si", "Si", "Si", "Si", "Si", "Si", "Ti", "Ti", "Ti", "Ti", "Si", "Si", "Si", "Si", "Si", "Si", "Si", "Si", "Ti", "Ti", "Ti", "Ti", "Si", "Si", "Si", "Si", "Si", "Si", "Si", "Si", "Ti", "Ti", "Ti", "Ti", "Si", "Si", "Si", "Si", "Si", "Si", "Si", "Si", "Re", "Re", "Re", "Re", "Re", "Re", "Re", "Re", "Re", "Re", "Re", "Re", "Re", "Re", "Re", "Re", "Re", "Re", "Re", "Re", "Re", "Re", "Re", "Re", "Re", "Re", "Re", "Re", "Re", "Re", "Re", "Re", "Re", "Re", "Re", "Re", "Re", "Re", "Re", "Re", "Re", "Re", "Re", "Re", "Re", "Re", "Re", "Re", "Re", "Re", "Re", "Re", "Re", "Re", "Re", "Re", "Re", "Re", "Re", "Re"], "positions_angstrom": [[-1.319, 0.344, 5.693], [-8.28, 0.344, 5.693], [-0.429, 3.751, 5.693], [-7.39, 3.751, 5.693], [-5.915, 1.546, 5.5], [-12.876, 1.546, 5.5], [-5.024, 4.953, 5.5], [-11.985, 4.953, 5.5], [-2.813, 2.554, 5.622], [-9.774, 2.554, 5.622], [-1.922, 5.961, 5.622], [-8.883, 5.961, 5.622], [-4.764, 3.065, 7.372], [-11.725, 3.065, 7.372], [-3.873, 6.472, 7.372], [-10.834, 6.472, 7.372], [-0.303, 1.899, 7.392], [-7.264, 1.899, 7.392], [0.588, 5.306, 7.392], [-6.373, 5.306, 7.392], [-3.267, 0.853, 7.321], [-10.228, 0.853, 7.321], [-2.376, 4.26, 7.321], [-9.337, 4.26, 7.321], [-1.342, 0.351, 9.174], [-8.303, 0.351, 9.174], [-0.451, 3.758, 9.174], [-7.412, 3.758, 9.174], [-5.752, 1.504, 9.174], [-12.713, 1.504, 9.174], [-4.862, 4.911, 9.174], [-11.822, 4.911, 9.174], [-2.817, 2.556, 9.174], [-9.778, 2.556, 9.174], [-1.926, 5.963, 9.174], [-8.887, 5.963, 9.174], [-4.744, 3.049, 10.963], [-11.703, 3.079, 10.95], [-3.85, 6.441, 10.962], [-10.808, 6.485, 10.939], [-0.347, 1.904, 10.92], [-7.275, 1.86, 10.949], [0.574, 5.33, 10.936], [-6.403, 5.317, 10.967], [-3.24, 0.838, 10.966], [-10.201, 0.858, 10.984], [-2.37, 4.242, 10.948], [-9.332, 4.286, 10.96], [-1.297, 0.35, 12.732], [-8.291, 0.371, 12.802], [-0.43, 3.752, 12.645], [-7.442, 3.686, 12.627], [-5.766, 1.451, 12.757], [-12.777, 1.564, 12.699], [-5.031, 4.899, 12.812], [-11.849, 4.986, 12.737], [-2.778, 2.531, 12.764], [-9.81, 2.617, 12.782], [-1.892, 5.906, 12.748], [-8.885, 5.993, 12.822], [-4.668, 2.986, 14.454], [-11.847, 3.13, 14.436], [-3.754, 6.288, 14.444], [-10.838, 6.671, 14.443], [-0.32, 2.085, 14.675], [-6.996, 1.643, 14.778], [0.465, 5.19, 14.572], [-6.943, 4.46, 14.878], [-3.167, 0.712, 14.522], [-10.115, 1.099, 14.676], [-2.188, 4.15, 14.677], [-9.53, 4.352, 14.652], [0.321, 9.713, 16.836], [0.516, 7.068, 16.097], [2.543, 11.078, 16.866], [-1.919, 8.359, 16.783], [-1.639, 5.664, 16.752], [-4.333, 9.736, 16.808], [-4.154, 7.064, 16.864], [-2.068, 11.108, 16.725], [-6.603, 8.334, 16.829], [-6.287, 5.696, 16.817], [-8.884, 9.65, 16.73], [-8.839, 6.923, 16.84], [-6.726, 11.072, 16.905], [-11.185, 8.364, 16.799], [-10.965, 5.528, 16.713], [-0.542, 11.021, 18.946], [-0.337, 8.258, 18.893], [-0.11, 5.59, 18.927], [-2.746, 9.657, 18.953], [-2.554, 6.918, 18.974], [-5.178, 11.025, 18.983], [-4.99, 8.304, 18.987], [-4.746, 5.545, 18.987], [-7.416, 9.622, 18.984], [-7.205, 6.916, 18.993], [-9.816, 10.954, 18.965], [-9.639, 8.259, 18.965], [-9.43, 5.542, 18.998], [1.869, 9.622, 18.994], [-11.871, 6.883, 18.862], [0.309, 9.69, 21.265], [0.524, 6.964, 21.265], [2.521, 11.053, 21.265], [-1.904, 8.327, 21.265], [-1.688, 5.602, 21.265], [-4.332, 9.69, 21.265], [-4.116, 6.964, 21.265], [-2.12, 11.053, 21.265], [-6.545, 8.327, 21.265], [-6.329, 5.602, 21.265], [-8.973, 9.69, 21.265], [-8.757, 6.964, 21.265], [-6.76, 11.053, 21.265], [-11.185, 8.327, 21.265], [-10.97, 5.602, 21.265], [-0.573, 11.053, 23.49], [-0.357, 8.327, 23.49], [-0.142, 5.602, 23.49], [-2.785, 9.69, 23.49], [-2.57, 6.964, 23.49], [-5.213, 11.053, 23.49], [-4.998, 8.327, 23.49], [-4.782, 5.602, 23.49], [-7.426, 9.69, 23.49], [-7.21, 6.964, 23.49], [-9.854, 11.053, 23.49], [-9.638, 8.327, 23.49], [-9.423, 5.602, 23.49], [1.855, 9.69, 23.49], [-11.851, 6.964, 23.49]]}, "notes_on_the_results": {"warnings": ["The ceramic's top, from which the height is taken, is at its highest Si, and 0.25 Å above the bare face's. Of the atoms in its outer 1 Å, 5 of 8 Si have risen by 0.15 to 0.25 Å. The rest have kept their heights within 0.1 Å.", "The ceramic itself would cleave for less than the work of adhesion, at 3.76 J/m².", "By PET-MAD's energies of known phases, these two would react, by 0.28 eV an atom. This is their contact before any new phase has grown."]}, "run_times": ["search of a film's placings with PET-MAD (132 atoms): 85 s on 16 vCPUs (AMD EPYC).", "r²SCAN+rVV10 relaxation of a slab, 5 runs (60 to 132 atoms): 60 to 1,094 s each on 16 vCPUs (AMD EPYC, Intel Xeon)."]}